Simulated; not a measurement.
{"formula": "Ca3Ga4Al7", "space_group": "C2/m", "property": "Bader charges", "method": {"name": "r²SCAN, with Bader's analysis of the density", "program": "our DFT code", "known_error": "In our tests on over 100 crystals, our DFT code's and VASP's mean charges of an element differed by 0.01 e in the median, and by about 0.3 e at most, in perchlorates, where our DFT code's match a calculation with all the electrons."}, "notes": ["Sites are numbered by element in the order of the structure's list, and are given only where an element's atoms differ by 0.05 e or more.", "A Bader charge is not an oxidation state: in a salt it's usually smaller, and in an alloy it also counts how the atoms share the space.", "Our own script averages the atoms' charges, and gives any maximum of the density on a bond between two like atoms of a non-metal or metalloid to those atoms.", "Electrons between the atoms, as in an electride, count as an atom's unless the density has a maximum there."], "structure": {"cell": {"a": 15.983, "b": 4.226, "c": 9.923, "beta": 125.48}, "sites": [["Ca", "2a", 0, 0, 0], ["Ca", "4i", 0.3133, 0, 0.3101], ["Ga", "4i", 0.1269, 0, 0.8445], ["Ga", "4i", 0.3426, 0, 0.7277], ["Al", "2c", 0, 0, 0.5], ["Al", "4i", 0.1564, 0, 0.4293], ["Al", "4i", 0.3257, 0, 0.9734], ["Al", "4i", 0.4938, 0, 0.7023]], "relaxed_in": "r²SCAN", "starting_structure": "a calculated one from the Alexandria database"}, "values": {"mean_charges_e": {"Ca": 1.31, "Ga": -1.95, "Al": 0.55}, "charges_of_unlike_sites_e": {"Ca1": 1.35, "Ca2": 1.29, "Ga1": -1.87, "Ga2": -2.02, "Al1": 0.16, "Al2": 0.49, "Al3": 0.91, "Al4": 0.44}, "mean_basin_volumes_Å3": {"Ca": 13.9, "Ga": 29.4, "Al": 16.2}}, "ground_state": {"method": "r²SCAN", "program": "our DFT code", "energy_above_hull_meV_per_atom": 35, "magnetic_order": "none"}, "run_times": {"this_property": ["Our DFT code, r²SCAN single point with Bader charges (14 atoms, 375 k-points): 21 s on 16 vCPUs (AMD EPYC)."]}}